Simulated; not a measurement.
{"formula": "Rb2ScSi4O10F", "space_group": "I4/m", "property": "electronic permittivity and Born charges", "method": {"name": "HSE06 perturbation theory, with the ions held, on the structure from r²SCAN", "program": "dft", "known_error": "In our tests of HSE06 on 19 crystals without moments, the electronic permittivity was typically 2% from the measured one, and at worst 35% too low."}, "notes": ["The indices and the reflectance, at normal incidence, hold well below the gap and above the vibrations, and the polarisability is by Clausius and Mossotti's relation. A single permittivity is a mean over directions, and the single index and the reflectance follow from the mean electronic permittivity. The principal indices are listed lowest first, and the birefringence is their spread.", "Tensors have x along a and y in the plane of a and b, and a Born tensor is that of the atom at its site's listed position, with a row for each direction of the field. An element's sites are numbered in the structure's order.", "The structure's stability wasn't tested in HSE06.", "The remaining notes are on the crystal's structure and ground state.", "The gap in r²SCAN is typically 20 to 30% too narrow, by our tests."], "structure": {"cell": {"a": 11.3, "c": 8.328}, "sites": [["Rb", "8h", 0.1866, 0.191, 0], ["Sc", "4e", 0, 0, 0.2572], ["Si", "16i", 0.009, 0.6863, 0.3097], ["O", "8h", 0.1794, 0.4582, 0], ["O", "16i", 0.0006, 0.8164, 0.2415], ["O", "16i", 0.1156, 0.3849, 0.284], ["F", "2a", 0, 0, 0], ["F", "2b", 0, 0, 0.5]], "relaxed_in": "r²SCAN", "starting_structure": "a measured one from the Crystallography Open Database"}, "values": {"electronic_permittivity": 2.43, "refractive_index": 1.56, "principal_refractive_indices": [1.545, 1.568, 1.568], "birefringence": 0.023, "reflectance_below_the_gap": 0.048, "electronic_polarisability_Å3_per_formula_unit": 20.5, "electronic_permittivity_tensor": [[2.46, 0, 0], [0, 2.46, 0], [0, 0, 2.39]], "born_charges_e": [{"site": "Rb", "mean": 1.23, "tensor": [[1.2, -0.02, 0], [-0.02, 1.22, 0], [0, 0, 1.28]]}, {"site": "Sc", "mean": 3.9, "tensor": [[4.16, -0.02, 0], [0.02, 4.16, 0], [0, 0, 3.4]]}, {"site": "Si", "mean": 3.34, "tensor": [[3.13, 0.01, -0.1], [0, 3.56, -0.05], [0.21, -0.01, 3.32]]}, {"site": "O1", "mean": -1.81, "tensor": [[-1.16, -0.03, 0], [-0.02, -1.2, 0], [0, 0, -3.06]]}, {"site": "O2", "mean": -1.88, "tensor": [[-1.29, 0.03, -0.01], [0.04, -2.99, 0.26], [-0.04, 0.24, -1.37]]}, {"site": "O3", "mean": -1.82, "tensor": [[-2.15, -0.78, 0.29], [-0.78, -1.95, 0.38], [0.38, 0.39, -1.34]]}, {"site": "F1", "mean": -1.35, "tensor": [[-0.95, 0, 0], [0, -0.95, 0], [0, 0, -2.14]]}, {"site": "F2", "mean": -1.29, "tensor": [[-0.72, 0, 0], [0, -0.72, 0], [0, 0, -2.42]]}]}, "ground_state": {"method": "r²SCAN", "program": "dft", "energy_above_hull_meV_per_atom": 0, "magnetic_order": "none"}, "run_times": {"this_property": ["HSE06 single point (36 atoms, 4 k-points): 14 s on 16 vCPUs (AMD EPYC).", "HSE06 DFPT permittivity and Born charges with their ground state (36 atoms, 4 k-points, further k-points of its own for the field's response): 66 s on 16 vCPUs (AMD EPYC).", "Together these used 21 vCPU-minutes."]}}